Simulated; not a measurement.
{"formula": "SiTe", "space_group": "C2", "property": "relaxed structure and formation energy", "method": {"name": "r²SCAN+rVV10", "program": "dft", "known_error": "On layered crystals in our tests, it missed measured formation enthalpies by 0.08 eV per atom and volumes by 1.9% on average. Its competing phases and elements may have used one too. Put on one zero, their energies agreed within 0.13 meV per atom in nine of ten, but about one magnetic run in fifty ended in another state."}, "notes": ["The values with spin–orbit coupling rest on a further run, with no atom moved. All the others leave it out.", "The hull is built from a list of measured and predicted phases of these elements, in the same method. Most of those were relaxed by a learned potential and then loosely by DFT, which in a few left the potential's cell as it was.", "The formation energy is relative to diamond Si and trigonal Te.", "Without spin–orbit coupling, a narrow gap in r²SCAN+rVV10 of a compound of Sb, Te, Hg or Tl can be too wide as well as too narrow."], "caution": "Some of these results are doubtful; see the notes after them.", "structure": {"cell": {"a": 8.525, "b": 4.097, "c": 7.482, "beta": 109.34}, "sites": [["Si", "4c", 0.1798, 0, 0.4995], ["Te", "4c", 0.0826, 0.9346, 0.7833]], "relaxed_in": "r²SCAN+rVV10", "before_relaxation": {"source": "a calculated one from the Alexandria database", "space_group": "C2", "cell": {"a": 8.671, "b": 4.148, "c": 7.859, "beta": 109.21}, "sites": [["Si", "4c", 0.1802, 0, 0.4997], ["Te", "4c", 0.0808, 0.9424, 0.7701]]}}, "values": {"formation_energy_eV_per_atom": 0.032, "energy_above_hull_meV_per_atom": 112, "cohesive_energy_eV_per_atom": 3.63, "band_gap_eV": 0.57, "gap_is_direct": false, "least_direct_gap_eV": 0.86, "density_g_per_cm3": 4.19, "volume_Å3_per_atom": 30.82, "magnetic_order": "none", "formation_energy_with_spin_orbit_eV_per_atom": 0.036, "band_gap_with_spin_orbit_eV": 0.52, "least_direct_gap_with_spin_orbit_eV": 0.81, "dimensions_of_bonding": 2, "is_polar": true, "nearest_neighbours_Å": {"Si–Si": 2.37, "Si–Te": 2.53}, "neighbours": {"Si": "2 Si at 2.37 Å and 2 Te at 2.53 and 2.54 Å", "Te": "2 Si at 2.53 and 2.54 Å (74° apart)"}, "lowest_mixture_of_other_formulas": [{"formula": "Si2Te3", "space_group": "P1", "share_of_atoms": 0.833, "formation_energy_eV_per_atom": -0.097, "structure_is_from": "our own calculations"}, {"formula": "Si", "share_of_atoms": 0.167}], "energy_above_that_mixture_meV_per_atom": 112}, "measured": ["Measured on SiTe (amorphous): optical gap 1.24 eV (mobility edge to mobility edge transition, pump-probe reflectivity)."], "notes_on_the_results": {"notes": ["DFT reaches this structure both by itself and after a learned potential has taken the relaxation's first steps. No distortion of lower symmetry was looked for, except any that an order of spins or orbitals brings, so the crystal may be unstable against one.", "With a gap as narrow as this crystal's, r²SCAN+rVV10 can put the wrong valley lowest, as it does in Ge.", "The strongest bonds, judged by their lengths, form layers, and the shortest contact between those is Te–Te at 3.94 Å.", "Another structure of this formula, one from Alexandria in space group Cmc2_1, lies 54 meV per atom below the crystal. That structure has a formation energy of −0.022 eV per atom and 28.6 Å³ per atom, and is listed with 4 atoms in its primitive cell. On its own mesh of k-points, that structure's gap is 0.7 eV in r²SCAN+rVV10 (a full calculation, which looks between those k-points, may find it up to 1 eV narrower, or closed).", "No moments survive from a start with parallel spins.", "The band gap is indirect, from a point near k = (1, 0.11, −0.5) to a point near k = (0.48, 0, −0.58). The least direct gap lies at a point near k = (0.52, 0, −0.56). Here k is in the reciprocal axes of the conventional cell."]}, "run_times": {"relaxation_and_ground_state": ["The learned potential PET-MAD, first guess at the structure, which DFT may not use (4 atoms): 17 s on 4 vCPUs (AMD EPYC).", "r²SCAN+rVV10 single point, 3 runs (4 atoms): from 8 s (98 k-points) to 10 s (72 k-points, spin-polarised) on 4 vCPUs (AMD EPYC), summing to 27 s.", "r²SCAN+rVV10 relaxation, 3 runs (4 atoms): from 10 s (72 k-points, 6 steps) to 27 s (144 k-points, 9 steps) on 4 vCPUs (AMD EPYC), summing to 51 s.", "r²SCAN+rVV10 relaxation (4 atoms, 324 k-points, 6 steps): 14 s on 16 vCPUs (AMD EPYC).", "r²SCAN+rVV10 single point with band energies (4 atoms, 192 k-points, bands at 285 k-points): 13 s on 16 vCPUs (AMD EPYC).", "r²SCAN+rVV10 single point with band energies, 2 runs (4 atoms, 192 k-points): 8 s (bands at 10 k-points) and 14 s (bands at 50 k-points) on 4 vCPUs (AMD EPYC).", "r²SCAN+rVV10+SOC single point with band energies (4 atoms, 98 k-points, bands at 13 k-points): 8 s on 16 vCPUs (AMD EPYC).", "Together these used 17 vCPU-minutes."]}}